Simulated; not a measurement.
{"formula": "CsOH·3H2O", "space_group": "P2_1/c", "property": "point defect", "of": {"defect": "Ba on Cs's site"}, "method": {"name": "HSE06 supercell at one k-point, with the atoms held where r²SCAN+rVV10 left them after a search in PBEsol, and corrected for its size", "program": "VASP 6.6.1, with our DFT code for the band gap and the permittivities, and pydefect 0.10.1 for the correction"}, "notes": ["Charges from +1 to −1 were calculated, in a supercell of 96 atoms whose images lie 10.4 Å apart. There, at one mean-value k-point, away from Γ, VASP relaxed eleven defect structures with PBEsol, and then, with r²SCAN+rVV10, the best at each charge that the defect held. A relaxation stops, often at its first step in the second functional, once it is predicted to gain under 4 meV more in the first or 8 meV in the second, and that gain is counted. One that runs out of steps may have up to 50 meV left. The size correction (after Kumagai and Oba) uses a static permittivity of 6.7 to 7.7 by axis.", "Only the nearest neighbours are listed, so longer bonds may be left out.", "The remaining notes are on the crystal's structure and ground state.", "The gap in r²SCAN+rVV10 is typically 20 to 30% too narrow, by our tests."], "caution": "Some of these results are doubtful; see the notes after them.", "structure": {"cell": {"a": 8.597, "b": 5.923, "c": 12.125, "beta": 127.78}, "sites": [["Cs", "4e", 0.1822, 0.1578, 0.2428], ["O", "4e", 0.002, 0.7067, 0.0973], ["O", "4e", 0.2696, 0.6281, 0.4361], ["O", "4e", 0.3042, 0.5345, 0.111], ["O", "4e", 0.4957, 0.1831, 0.1369], ["H", "4e", 0.1129, 0.1207, 0.4807], ["H", "4e", 0.1152, 0.6448, 0.1048], ["H", "4e", 0.3013, 0.6491, 0.0518], ["H", "4e", 0.3419, 0.5129, 0.5102], ["H", "4e", 0.3532, 0.6577, 0.4073], ["H", "4e", 0.4294, 0.6295, 0.263], ["H", "4e", 0.4235, 0.1724, 0.6268]], "relaxed_in": "r²SCAN+rVV10", "starting_structure": "a measured one from the Crystallography Open Database"}, "values": {"host_band_gap_eV": 6.51, "stable_charges": [1, 0], "transition_levels": [{"charges": "+1/0", "above_valence_band_eV": 6.24, "below_conduction_band_eV": 0.27}]}, "ground_state": {"method": "r²SCAN+rVV10", "program": "our DFT code", "energy_above_hull_meV_per_atom": 0, "magnetic_order": "none"}, "notes_on_the_results": {"notes": ["VASP then ran HSE06 on three of the defect's structures and on the perfect cell, with the atoms held. Those are the states that were stable in r²SCAN or might become so, and the hybrid hasn't tested any other charge. The valence-band top is the perfect cell's highest level, moved by r²SCAN's step from its k-point to the true top, and the gap of 6.5 eV is HSE06's by our DFT code.", "As the Fermi level rises through the gap, the defect's charge goes from +1 to 0. (+1/0) lies 6.24 eV above the valence-band top and 0.27 eV below the conduction-band bottom. No negative state was found to be stable in the gap (though the crossing (0/−1) lies only 0.14 eV inside the conduction band).", "Counting from the valence-band top, the study from r²SCAN+rVV10's energies, in the same gap, has (+1/0) at 6.04 eV.", "At a charge of +1, it has 10 O at 2.70 to 3.79 Å and 14 H at 2.90 to 3.83 Å, where Cs had 11 O at 3.05 to 3.71 Å and 18 H at 3.14 to 3.71 Å (of which 1 O is now 4.04 Å away and 4 H are now 3.61 to 3.92 Å away), and lies 0.4 Å off the site. At a charge of 0, with one unpaired electron and 63% of the atoms' spin on one Ba and two O, it has 8 O at 2.68 to 3.66 Å and 13 H at 2.91 to 3.64 Å, where Cs had 11 O at 3.05 to 3.71 Å and 18 H at 3.14 to 3.71 Å (of which 3 O are now 4.09 to 4.55 Å away and 5 H are now 3.59 to 4.28 Å away), and lies 0.4 Å off the site, and 2 O atoms have moved 0.6 to 0.7 Å off their sites.", "At a charge of −1 the extra electrons spread widely from each of the search's usual starting structures that settled in PBEsol, whose conduction band lies too low. So four distorted starting structures were relaxed again at a k-point where that band lies 0.77 eV higher. The lowest structure that kept those electrons localised was relaxed in r²SCAN+rVV10 at the usual k-point, and kept them there too.", "HSE06 often makes so wide a gap too narrow, by a few tenths of an eV or, in the widest, by over 2 eV, so levels may lie further from one edge or both than is given, and one just inside the true gap may be missed.", "The remaining notes are on the crystal's structure and ground state.", "Its volume ends 6% smaller than in the measured structure from which it began. The calculation leaves out thermal and zero-point expansion."], "on_the_method": {"known_error": "Twenty donors' levels were 0.13 eV from measured ones on average, but the eight deeper than 0.1 eV were 0.3 off and the worst 1.2."}}, "run_times": {"this_property": ["Our DFT code, r²SCAN single point, 2 runs (48 atoms): 7 s (24 k-points) and 13 s (80 k-points) on 16 vCPUs (AMD EPYC).", "Our DFT code, r²SCAN single point with band energies, 2 runs (48 atoms, 24 k-points): 8 s (bands at 21 k-points) and 16 s (bands at 72 k-points) on 16 vCPUs (AMD EPYC).", "Our DFT code, HSE06 single point with band energies (48 atoms, 12 k-points, bands at 2 k-points): 1.9 min on 16 vCPUs (AMD EPYC).", "Our DFT code, r²SCAN single point with band energies (48 atoms, 48 k-points, bands at 4 k-points): 9 s on 16 vCPUs (AMD EPYC).", "Our DFT code, r²SCAN DFPT Γ-point phonons, permittivity and Born charges with their ground state (48 atoms, 24 k-points, further k-points of its own for the field's response): 74 s on 16 vCPUs (AMD EPYC).", "pydefect, finite-size charge corrections, 14 runs: 2 to 3 s each on 4 vCPUs, summing to 34 s.", "Its runs, timed or not, include those on the perfect crystal, and the semilocal search for the defect's structures."]}}